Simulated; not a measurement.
{"formula": "K2Hg3Ge2S8", "space_group": "C2", "property": "large polarons", "method": {"name": "r²SCAN+rVV10, by Fröhlich's model and Feynman's solution of it, from the band masses, the Born charges and the vibrations at Γ, with the response to a field in r²SCAN", "program": "dft", "known_error": "In our tests on six simple semiconductors and halides, the electrons' coupling lay within 20% of the value that follows from measurements in five (listed by Devreese, arXiv:cond-mat/0004497) and was half of it in CuCl (whose measured phonon we took from memory), and holes, edges of d or f bands and compounds of Pb, Bi or Po weren't tested."}, "notes": ["Spin–orbit coupling is left out. Where an edge is made of the levels of Hg, other than s levels, it can change that carrier's mass severalfold, and the other values change with the mass.", "Masses are in electron masses, at the polar phonons' energy from each band edge, and α is the Fröhlich coupling. The model leaves out short-range forces, which can trap a carrier whatever its α.", "Here k is in the reciprocal vectors of the cell that is given.", "The remaining notes are on the crystal's structure and ground state.", "The gap in r²SCAN+rVV10 is typically 20 to 30% too narrow, by our tests."], "structure": {"cell": {"a": 9.722, "b": 8.187, "c": 9.668, "beta": 93.86}, "sites": [["K", "4c", 0.2244, 0, 0.737], ["Hg", "2a", 0, 0.324, 0], ["Hg", "2a", 0, 0.8099, 0], ["Hg", "2b", 0, 0.6384, 0.5], ["Ge", "4c", 0.235, 0.4973, 0.7664], ["S", "4c", 0.0411, 0.3506, 0.7548], ["S", "4c", 0.0761, 0.8428, 0.2424], ["S", "4c", 0.2374, 0.6429, 0.5698], ["S", "4c", 0.2503, 0.1453, 0.0466]], "relaxed_in": "r²SCAN+rVV10", "starting_structure": "a measured one from the Crystallography Open Database"}, "values": {"electron_frohlich_coupling": 1.59, "electron_polaron_binding_meV": 36, "electron_polaron_mass_m_e": 0.52, "hole_frohlich_coupling": 2.21, "hole_polaron_binding_meV": 50, "hole_polaron_mass_m_e": 1.2, "mean_longitudinal_polar_phonon_meV": 22}, "ground_state": {"method": "r²SCAN+rVV10", "program": "dft", "energy_above_hull_meV_per_atom": 0, "magnetic_order": "none"}, "notes_on_the_results": {"notes": ["ε∞ is 5.09 and ε₀ is 9.72, and 1/ε∞ − 1/ε₀, as a mean over directions, is 0.0936. The longitudinal polar modes that screen most lie between 8 and 52 meV. One mean stands for them only roughly.", "Electrons, at Γ: the conductivity mass is 0.38, and α uses ⟨√m⟩² = 0.40. Summed over the polar modes, α is 1.59, and with a mean phonon of 22 meV the length √(ħ/2mω) is 20.8 Å. The polaron is bound by 35.7 meV, and its mass is 0.52.", "Holes, at the zone-boundary point k = (1, 0, 0): the conductivity mass is 0.79, and α uses ⟨√m⟩² = 0.81. Summed over the polar modes, α is 2.21, and with a mean phonon of 22 meV the length √(ħ/2mω) is 14.6 Å. The polaron is bound by 50.3 meV, and its mass is 1.2."]}, "run_times": {"this_property": ["r²SCAN+rVV10 finite-difference Γ-point phonons with their ground state (15 atoms, 48 k-points): 4.0 min on 16 vCPUs (AMD EPYC).", "r²SCAN DFPT permittivity and Born charges with their ground state (15 atoms, 48 k-points, further k-points of its own for the field's response): 45 s on 16 vCPUs (AMD EPYC).", "r²SCAN+rVV10 single point with band energies, 2 runs (15 atoms, 30 k-points, bands at 105 k-points): 23 to 32 s each on 16 vCPUs (AMD EPYC).", "Together these used 91 vCPU-minutes."]}}